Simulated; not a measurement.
{"formula": "InS", "space_group": "I4/mmm", "property": "core-level shift in X-ray photoemission", "of": {"line": "S 2p", "reference": "2H-TaS₂, in space group 194"}, "method": {"name": "r²SCAN without spin–orbit coupling, with a core electron taken out of one atom in a supercell of 36 atoms, and the valence electrons relaxed (ΔSCF). Our own script subtracts the reference crystal's result", "program": "VASP 6.6.1, with our DFT code and pydefect 0.10.1 for a charged supercell's images", "known_error": "In our tests on 31 lines of mostly covalent crystals with a gap and no oxygen or halogen, it missed the measured shifts by 0.3 eV on average, usually too high, and by about 0.9 in diamond, AlN and ZnS, while in ionic oxides most shifts were about 1 eV too high."}, "notes": ["The hole leaves the supercell charged. The screening part includes a correction of +0.20 eV for its periodic images, with the electrons' permittivity of 10.7 to 12.6 that our DFT code gives in r²SCAN.", "Counted from the valence band's top, as the known error's measurements of such crystals are too, a shift tells as much of that top as of the atom's charge. Counted from the Fermi level, as most spectra are, the line would lie higher by up to that top's real distance from the conduction band. The top is r²SCAN's, whose error differs between kinds of state, so a small shift between two crystals with unlike tops may be the functional's.", "A positive shift is a higher binding energy than the reference's. The initial-state part is from the level's depth in the ground state, and the screening part is positive where the hole is screened less well than in the reference. Satellites, vibrations and surfaces are left out.", "The level's depth is from the crystal's own cell, and the screening part from two runs of the supercell with the same settings, with the hole and without. There the hole's atom is a species of its own, and the others may have softer PAW files.", "The reference was calculated at its measured structure."], "caution": "The crystal's structure or ground state is in some doubt; see the notes after the results.", "structure": {"cell": {"a": 3.981, "c": 11.272}, "sites": [["In", "4e", 0, 0, 0.124], ["S", "4e", 0, 0, 0.3481]], "relaxed_in": "r²SCAN", "starting_structure": "a calculated one from the Materials Cloud three-dimensional crystals database, as copied in the data set Massive Atomic Diversity"}, "values": {"binding_energy_from_the_valence_band_top_eV": 161.11, "binding_energy_shift_eV": 0.3, "initial_state_part_eV": 0.19, "screening_part_eV": 0.11, "counted_from": "the valence band's top", "reference_counted_from": "the Fermi level"}, "ground_state": {"method": "r²SCAN", "program": "our DFT code", "energy_above_hull_meV_per_atom": 44, "magnetic_order": "none"}, "notes_on_the_results": {"notes": ["The remaining notes are on the crystal's structure and ground state.", "The crystal lies 44 meV per atom above another structure of this formula, one built by analogy with a form of InSe, in space group P6_3/mmc.", "Another structure of this formula, a measured one (COD 1540925) in space group Pnnm, lies 39 meV per atom below the crystal.", "In r²SCAN, a gap as narrow as this crystal's is often half the real one, or less."]}, "run_times": {"this_property": ["Our DFT code, r²SCAN DFPT permittivity and Born charges with their ground state (4 atoms, 400 k-points, further k-points of its own for the field's response): 19 s on 4 vCPUs (AMD EPYC).", "pydefect, image-charge correction: 2 s on 4 vCPUs (AMD EPYC).", "Its runs, timed or not, include those on its reference."]}}